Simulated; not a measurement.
{"formula": "HfTiCo2Bi2", "space_group": "Pm", "property": "orbital make-up of the electronic states", "method": {"name": "r²SCAN, with Löwdin's projections of the states", "program": "our DFT code", "known_error": "In our tests on 61 crystals, our DFT code and VASP agreed within 0.05 eV on a centre and 1 point on a share nine times in ten, but another choice of orbitals often changes a share by 10 to 60% of itself, and typically moves a centre by 0.1 eV, or by 0.3 for an early metal's d and 0.7 for a metal's p."}, "notes": ["Our DFT code projects the states on free atoms' orbitals, made orthogonal by Löwdin's method, and our own script averages over energy, so counts and shares are approximate.", "A shell's centre is the mean energy of the middle 80% of its filled states, over all its element's atoms, and its marks are the means around their 10% and 90% points. Its count includes its share of the bonds, so a formally empty shell has one too.", "Energies are from the valence-band top, and states are counted down to −12 eV, or −17 for Hf 5d, Ti 3d, Bi 6s and Bi 6p. A shell may have gaps between its marks, so its centre is a mean and needn't be a level. Weight in a distant band can pull a mark far out, and the centre too.", "The shares of the highest filled and the lowest empty state are means over any states that are degenerate with them. Those within 0.3 eV can differ, since a flatter band nearby can outweigh that state.", "The rest of the states lies in shells that aren't named, such as most elements' outer s, or in no orbital, as between the atoms. Most metals' empty p shells aren't projected on, so their neighbours' counts and shares take in part of that weight.", "These states are calculated without spin–orbit coupling, which would split Bi 6p and Hf 5d.", "The remaining notes are on the crystal's structure and ground state.", "r²SCAN puts the magnetic metals Cr, Fe and Co too low in energy beside many of their compounds, so one that has been made can seem unstable, most of all where that element is among its competing phases."], "caution": "The crystal's structure or ground state is in some doubt; see the notes after the results.", "structure": {"cell": {"a": 8.587, "b": 4.296, "c": 12.88, "beta": 109.47}, "sites": [["Hf", "1a", 0, 0, 0], ["Hf", "1a", 0.2508, 0, 0.5005], ["Hf", "1a", 0.5007, 0, 0.0015], ["Hf", "1b", 0.1253, 0.5, 0.7504], ["Ti", "1a", 0.7486, 0, 0.4984], ["Ti", "1b", 0.3765, 0.5, 0.2514], ["Ti", "1b", 0.6236, 0.5, 0.7481], ["Ti", "1b", 0.8743, 0.5, 0.2499], ["Co", "1a", 0.187, 0, 0.8755], ["Co", "1a", 0.4401, 0, 0.3738], ["Co", "1a", 0.6873, 0, 0.8726], ["Co", "1a", 0.9341, 0, 0.3742], ["Co", "1b", 0.0631, 0.5, 0.1291], ["Co", "1b", 0.317, 0.5, 0.6257], ["Co", "1b", 0.566, 0.5, 0.1292], ["Co", "1b", 0.8082, 0.5, 0.6224], ["Bi", "1a", 0.1255, 0, 0.2514], ["Bi", "1a", 0.3794, 0, 0.7504], ["Bi", "1a", 0.6266, 0, 0.2524], ["Bi", "1a", 0.8686, 0, 0.7461], ["Bi", "1b", 0.252, 0.5, 0.0043], ["Bi", "1b", 0.5033, 0.5, 0.4983], ["Bi", "1b", 0.7501, 0.5, -0.0002], ["Bi", "1b", 0.9945, 0.5, 0.4977]], "relaxed_in": "r²SCAN", "starting_structure": "a calculated one from the Open Quantum Materials Database"}, "values": {"filled_shells": {"Hf 5d": {"electrons_per_atom": 3.1, "centre_eV": -2.08, "lower_mark_eV": -6.7, "upper_mark_eV": -0.4}, "Ti 3d": {"electrons_per_atom": 2.9, "centre_eV": -1.37, "lower_mark_eV": -3.9, "upper_mark_eV": -0.3}, "Co 3d": {"electrons_per_atom": 8.1, "centre_eV": -1.24, "lower_mark_eV": -2.7, "upper_mark_eV": -0.5}, "Bi 6s": {"electrons_per_atom": 1.6, "centre_eV": -11.48, "lower_mark_eV": -12.2, "upper_mark_eV": -9.1}, "Bi 6p": {"electrons_per_atom": 3.7, "centre_eV": -3.4, "lower_mark_eV": -5.2, "upper_mark_eV": -1.0}}, "shares_within_0.3_eV_of_the_valence_band_top_percent": {"Co 3d": 38, "Ti 3d": 26, "Hf 5d": 18, "Bi 6p": 11, "the rest": 6}, "shares_within_0.3_eV_of_the_conduction_band_bottom_percent": {"Co 3d": 44, "Ti 3d": 33, "Hf 5d": 11, "Bi 6p": 9, "Bi 6s": 1, "the rest": 2}, "shares_of_the_highest_filled_state_percent": {"Ti 3d": 51, "Hf 5d": 35, "Bi 6p": 7, "the rest": 7}, "shares_of_the_lowest_empty_state_percent": {"Co 3d": 53, "Ti 3d": 24, "Hf 5d": 12, "Bi 6p": 9, "the rest": 1}}, "ground_state": {"method": "r²SCAN", "program": "our DFT code", "energy_above_hull_meV_per_atom": 8, "magnetic_order": "none"}, "notes_on_the_results": {"notes": ["The remaining notes are on the crystal's structure and ground state.", "Spin–orbit coupling narrows the gap in r²SCAN little, if at all. In our tests on such compounds of Pb, Bi or Po, that gap was typically 20 to 30% narrower than HSE06's, which may itself be too wide."]}, "run_times": {"this_property": ["Our DFT code, r²SCAN single point with density of states (24 atoms, 54 k-points, 455-point k-mesh for the density of states): 4.7 min on 16 vCPUs (AMD EPYC)."]}}